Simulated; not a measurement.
{"formula": "Ag2TeF6", "space_group": "P4_2/mnm", "property": "electric field gradients and quadrupole couplings", "method": {"name": "r²SCAN", "program": "dft", "known_error": "In our tests on 74 crystals, 83 quadrupole couplings of various elements lay typically 10% from the measured ones, and within 25% four times in five, though small ones can be far off."}, "notes": ["The gradients are for atoms at rest. Vzz is the tensor's principal value of largest size. A site's number counts its element's sites in the structure's order.", "Spin–orbit coupling is left out, which can move the gradients at and beside Te. In our tests it moved some heavy elements' by next to nothing, and Bi's in Bi₂Se₃ by over half.", "The remaining notes are on the crystal's structure and ground state.", "r²SCAN puts Cu's and Ag's filled d levels too high, so such a compound's gap is typically 1 to 2 eV too narrow, and can close."], "structure": {"cell": {"a": 5.33, "c": 10.876}, "sites": [["Ag", "4e", 0, 0, 0.3356], ["Te", "2a", 0, 0, 0], ["F", "4f", 0.2758, 0.2758, 0], ["F", "8j", 0.3163, 0.3163, 0.3567]], "relaxed_in": "r²SCAN", "starting_structure": "a calculated one from the Open Quantum Materials Database"}, "values": {"sites": {"Ag": {"Vzz_1e21_V_per_m2": 2.99, "asymmetry": 0.79, "Vzz_axis": "at right angles to c"}, "Te": {"Vzz_1e21_V_per_m2": 1.51, "asymmetry": 0.52}, "F1": {"Vzz_1e21_V_per_m2": 10.1, "asymmetry": 0.36}, "F2": {"Vzz_1e21_V_per_m2": 9.44, "asymmetry": 0.55}}}, "ground_state": {"method": "r²SCAN", "program": "dft", "energy_above_hull_meV_per_atom": 91, "magnetic_order": "none"}, "notes_on_the_results": {"notes": ["By Löwdin's projections, Ag's d orbitals hold 9.96 electrons, and dxy + dx²−y² − (dxz + dyz)/2 − dz² is 0.00, with z along the axis of Vzz. These counts move charge from anions to cations, so they compare only between sites with like neighbours, and to about 0.03 electron. A positive imbalance makes Vzz more positive, but uneven p orbitals, which aren't counted, often outweigh it."]}, "run_times": {"this_property": ["r²SCAN single point with electric field gradients (18 atoms, 128 k-points): 21 s on 4 vCPUs (AMD EPYC).", "r²SCAN single point (18 atoms, 128 k-points): 30 s on 4 vCPUs (AMD EPYC).", "Together these used 3.4 vCPU-minutes."]}}